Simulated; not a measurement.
{"formula": "CaMg4Rh2", "space_group": "P4_2/mnm", "property": "orbital make-up of the electronic states", "method": {"name": "r²SCAN, with Löwdin's projections of the states", "program": "our DFT code", "known_error": "In our tests on 61 crystals, our DFT code and VASP agreed within 0.05 eV on a centre and 1 point on a share nine times in ten, but another choice of orbitals often changes a share by 10 to 60% of itself, and typically moves a centre by 0.1 eV, or by 0.3 for an early metal's d and 0.7 for a metal's p."}, "notes": ["Our DFT code projects the states on free atoms' orbitals, made orthogonal by Löwdin's method, and our own script averages over energy, so counts and shares are approximate.", "A shell's centre is the mean energy of the middle 80% of its filled states, over all its element's atoms, and its marks are the means around their 10% and 90% points. Its count includes its share of the bonds, so a formally empty shell has one too.", "Energies are from the Fermi level, and states are counted down to −12 eV. A shell may have gaps between its marks, so its centre is a mean and needn't be a level. Weight in a distant band can pull a mark far out, and the centre too.", "Densities of states are of both spins, and are converged to about 5%, except beside narrow peaks and in dips. Those at the Fermi level are averaged over about 0.1 eV, so beside a steep edge they take in its tail.", "The empty d shell of Ca is projected on for the shares, and not for the counts.", "The d shell of Ca is wide enough to take in part of the neighbours' states, so its weight at the Fermi level can be too high."], "caution": "Some of these results are doubtful; see the notes after them.", "structure": {"cell": {"a": 8.044, "c": 4.346}, "sites": [["Ca", "2a", 0, 0, 0], ["Mg", "8i", 0.169, 0.5847, 0], ["Rh", "4f", 0.2655, 0.2655, 0]], "relaxed_in": "r²SCAN", "starting_structure": "a calculated one from the Alexandria database"}, "values": {"filled_shells": {"Rh 4d": {"electrons_per_atom": 9.1, "centre_eV": -1.81, "lower_mark_eV": -2.7, "upper_mark_eV": -1.1}}, "states_at_the_fermi_level_per_eV_per_atom": 0.34, "mean_states_per_eV_per_atom_in_ranges_from_the_fermi_level": {"−1.5 to 0 eV": 0.81, "−0.3 to 0 eV": 0.37, "0 to 0.3 eV": 0.39, "0 to 1.5 eV": 0.42}, "shares_at_the_fermi_level_percent": {"Rh 4d": 27, "Ca 3d": 9, "the rest": 64}, "states_at_the_fermi_level_per_eV_per_atom_of_its_element": {"Ca 3d": 0.22, "Rh 4d": 0.32}}, "ground_state": {"method": "r²SCAN", "program": "our DFT code", "energy_above_hull_meV_per_atom": 83, "magnetic_order": "none"}, "notes_on_the_results": {"notes": ["Within 1.5 eV of the Fermi level the density of states, per eV and atom and averaged over about 0.1 eV, is highest (2.78) at −1.45 eV. It stays above half of that from −1.93 to −1.27 eV, which reaches beyond those 1.5 eV. Within 1.5 eV of the Fermi level it is lowest (0.33) at −0.65 eV.", "The rest of the states lies in shells that aren't named, such as most elements' outer s, or in no orbital, as between the atoms. At the Fermi level it is so large that the named shells are a poor description. Most metals' empty p shells aren't projected on, so their neighbours' counts and shares take in part of that weight."]}, "run_times": {"this_property": ["Our DFT code, r²SCAN single point with density of states, 2 runs (14 atoms, 200 k-points, 960-point k-mesh for the density of states): 34 to 49 s each on 16 vCPUs (Intel Xeon).", "Of these, the runs added for the analysis of the shells (methods run: r²SCAN) used 13 vCPU-minutes.", "Of these, the runs added for the analysis of the Fermi level (methods run: r²SCAN) used 9.1 vCPU-minutes.", "A calculation may also rest on runs that weren't added for it."]}}